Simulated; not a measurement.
{"formula": "HfO2", "space_group": "Pca2_1", "property": "a dopant's or impurity's charge states, levels and formation energy", "of": {"defect": "Cd on Hf's site"}, "series": ["Guests on Hf's site in HfO2 (Pca2_1)", "Cd on Hf's site in different crystals"], "results": {"r²SCAN": {"method": {"name": "r²SCAN supercell at one k-point, searched from several starting structures in PBEsol, corrected for its size, and set against HSE06's band edges, with the energies of the states that are stable or nearly so from a larger supercell of 192 atoms", "program": "VASP 6.6.1 for the supercells and the alignment of the band edges, and our DFT code for the host's permittivities, gap in HSE06 and competing phases, with our own scripts for the search, the relaxations and the size correction", "known_error": "As it's run here, against 16 measured levels of s and p elements on a site (12 in Si or Ge), this method was 0.09 eV off on average, or 7% of the gap (34% at worst), where guessing mid-gap is 31% off. That passed our mark. It gave no value for 2 more. The tests of the method as it's run here weren't blind: the calculation, and our rules for which values count, were refined after results on those cases had been seen, though nothing was fitted to them. Localised holes have come out as much as 0.8 eV too deep, which for Zn in Ga₂O₃ was 108% of the measured depth. Formation energies were checked only for 8 interstitial 3d metals in Si, and were 0.43 eV (16%) from measured ones on average, and mostly too low.", "formation_energies": "They are VASP's, all lowered by 0.17 eV, which is our DFT code's difference from it on single points at a charge of −2, each with its own elements. That is because VASP's PAW files here are lighter."}, "values": {"host_band_gap_in_HSE06_eV": 6.08, "stable_charges": [0, -1, -2], "further_charges_may_be_stable": true, "transition_levels": [{"charges": "0/-1", "above_valence_band_eV": null, "below_conduction_band_eV": null}, {"charges": "-1/-2", "rests_on": "the carrier's orbital in the distorted cell without it, which avoids self-interaction", "above_valence_band_eV": 1.16, "below_conduction_band_eV": 4.93, "kind": "hole localised at the defect"}], "formation_energy_with_fermi_level_at_valence_band_top_eV": {"0": 3.69, "-1": 4.57, "-2": 5.73}, "formation_energy_with_fermi_level_in_mid_gap_eV": -0.35, "growth_for_these_energies": {"favours_the_defect": "most", "chemical_potentials_from_elements_at_0_K_eV": {"Cd": -1.42, "Hf": -9.15}, "in_equilibrium_with": ["O₂ gas at 1000 K and 1 bar", "solid CdO from the Materials Project"]}, "unpaired_electrons": {"0": 0, "-1": 1, "-2": 0}, "capture_of_a_carrier": {"charge_before": -1, "captures": "electron", "zero_phonon_line_eV": 4.92, "relaxation_energy_eV": 1.06, "mean_phonon_energy_meV": 51, "huang_rhys_factor": 20.6, "classical_barrier_to_nonradiative_capture_eV": 3.54, "emission_peak_if_radiative_eV": 3.87, "emission_width_at_300_K_eV": 0.63}}, "bader_charges": {"method": "Bader's partition of r²SCAN's density in our DFT code, on VASP's structures and spins, in units of e. They are usually much smaller than formal charges.", "by_the_cell's_charge": {"+1": {"guest": 1.4, "atom_that_it_replaces": 2.74, "nearest_neighbours": [{"element": "O", "count": 6, "mean_charge": -1.28, "in_the_perfect_crystal": -1.37}]}, "0": {"guest": 1.35, "atom_that_it_replaces": 2.74, "nearest_neighbours": [{"element": "O", "count": 6, "mean_charge": -1.34, "in_the_perfect_crystal": -1.37}]}, "−2": {"guest": 1.37, "atom_that_it_replaces": 2.74, "nearest_neighbours": [{"element": "O", "count": 7, "mean_charge": -1.34, "in_the_perfect_crystal": -1.37}]}}}, "second_code": {"method": "Our DFT code repeated the stable states in r²SCAN as single points on VASP's structures and spins, with its own PAW files and its own energies of the elements. It then searched each for a lower electronic state, with the spin free and the atoms held. The structures, the band edges, any change in a larger supercell and any hydrogen-like estimate are taken from the first calculation, so those aren't checked. For a localised carrier only the closed shell at its structure was repeated, since its energy is taken from that.", "levels_above_valence_band": {"(−1/−2)": {"VASP_eV": 1.16, "dft_eV": 1.16, "difference_as_percent_of_the_gap": 0.1}}, "formation_energy_from_the_elements_in_mid_gap": {"VASP_eV": 7.55, "dft_eV": 7.38, "difference_as_percent": -2.3}, "search_by_charge": {"+1": "It found no state more than 0.05 eV lower.", "0": "It found no state more than 0.05 eV lower.", "−2": "It found no state more than 0.05 eV lower."}}}, "HSE06": {"method": {"name": "HSE06 supercell at one k-point, with the atoms relaxed from where r²SCAN left them after a search in PBEsol, and corrected for its size, with r²SCAN's changes of energy in a larger supercell of 192 atoms", "program": "Our DFT code, after the semilocal runs in VASP 6.6.1, with our own scripts for the search, the relaxations and the size correction", "known_error": "As it's run here, against 18 measured levels of s and p elements on a site (13 in Si or Ge), this method was 0.08 eV off on average, or 9% of the gap (36% at worst), and mostly too high, where guessing mid-gap is 32% off. That passed our mark. The tests of the method as it's run here weren't blind: the calculation, and our rules for which values count, were refined after results on those cases had been seen, though nothing was fitted to them. It usually binds a localised hole less deeply than the study in r²SCAN does."}, "values": {"host_band_gap_eV": 6.09, "stable_charges": null, "transition_levels": [{"charges": "+1/0", "above_valence_band_eV": null, "below_conduction_band_eV": null}, {"charges": "0/-2", "above_valence_band_eV": 1.18, "below_conduction_band_eV": 4.91}]}}, "DD-RSH-CAM": {"method": {"name": "DD-RSH-CAM supercell at one k-point, with the atoms relaxed from where r²SCAN left them after a search in PBEsol, and corrected for its size, with r²SCAN's changes of energy in a larger supercell of 192 atoms", "program": "Our DFT code, after the semilocal runs in VASP 6.6.1, with our own scripts for the search, the relaxations and the size correction", "known_error": "As it's run here, against 16 measured levels of s and p elements on a site (13 in Si or Ge), this method was 0.10 eV off on average, or 10% of the gap (42% at worst), and mostly too high, where guessing mid-gap is 31% off. That passed our mark. It gave no value for 2 more. The tests of the method as it's run here weren't blind: the calculation, and our rules for which values count, were refined after results on those cases had been seen, though nothing was fitted to them. Localised holes have come out over 1 eV too deep, which for Li in MgO is over 150% of the measured depth."}, "values": {"host_band_gap_eV": 7.12, "stable_charges": [0, -2], "further_charges_may_be_stable": true, "transition_levels": [{"charges": "0/-2", "above_valence_band_eV": 1.88, "below_conduction_band_eV": 5.24}]}}}, "formation_energy_from_the_elements_in_mid_gap": {"about": "The guest comes from its element at 0 K, and any atom that it replaces returns to its own, so no compound limits their chemical potentials. The Fermi level is in the middle of HSE06's gap, and each method has its own lowest charge there. The elements have r²SCAN's structures and magnetic orders in each method, but for weak moments and moves worth under 0.05 eV, and any change that r²SCAN found in a larger supercell is added in each. Unless it's noted otherwise, the r²SCAN and rev-vdW-DF2 values are VASP's, shifted by our DFT code's difference from it on single points in r²SCAN. The HSE06 value comes from the same code and supercells as its levels, with no dispersion forces. The rev-vdW-DF2 value comes from single points in VASP on r²SCAN's structures and spins, at each charge within 0.5 eV of the lowest in r²SCAN. HSE06's and rev-vdW-DF2's formation energies haven't been checked against measurements. HSE06's value rests on elemental Hf, and a hybrid is poorly suited to a metal with partly filled d bands.", "r²SCAN": {"program": "VASP, shifted towards our DFT code", "charge": -2, "energy_eV": 7.38}, "HSE06": {"program": "our DFT code", "charge": -2, "energy_eV": 7.65, "by_charge_with_fermi_level_at_valence_band_top_eV": {"0": 11.38, "−2": 13.74}}, "rev-vdW-DF2": {"program": "VASP, shifted towards our DFT code", "charge": -2, "energy_eV": 7.21}, "agreement": {"on_the_sign": "they agree", "spread_eV": 0.44, "spread_as_percent_of_the_mean_size": 6}}, "explaining_quantities": {"about": "These are for the first supercell, and the charges that came out stable, except those whose energy is only an estimate. Each functional relaxes from the last one's structure, and stops once it's predicted to gain under 8 meV more (16 in r²SCAN, after its first step), so distances may be a few hundredths of an Å off its own minimum, or still the last one's. One k-point can split bonds that should be equal, by as much as 6% for a soft centre in a narrow gap, and so a splitting of that size doesn't show a real distortion. A guest's move off its site may be false too. Orbitals are Kohn–Sham ones at the supercell's one k-point, which misses the band edges, and count from that functional's own valence-band top with no correction for the cell's charge, so they aren't transition levels. The nearest atoms needn't all be bonded.", "host_band_edges_on_r²SCAN's_structure_with_the_mean_potentials_aligned": {"r²SCAN": {"valence_band_top_eV": 0.0, "conduction_band_bottom_eV": 4.9}, "HSE06": {"valence_band_top_eV": -0.73, "conduction_band_bottom_eV": 5.36}}, "host_static_permittivity_in_r²SCAN_principal_values": [19.2, 22.0, 23.7], "r²SCAN": {"moments_and_shares": "within VASP's atomic spheres", "nearest_atoms_of_the_replaced_atom_Å": {"O": [2.03, 2.11, 2.13, 2.13, 2.14, 2.23, 2.26]}, "by_charge": {"+1": {"is_settled": false, "nearest_atoms_Å": {"O": [2.12, 2.21, 2.24, 2.28, 2.3, 2.4, 3.03]}, "guest_off_its_site_Å": 0.08, "largest_move_of_a_host_atom_Å": 0.89, "the_cell's_moment_μB": 1, "moment_on_the_guest_μB": 0.06, "highest_filled_orbital": {"eV": -0.04, "percent_on_the_guest": 0}, "lowest_empty_orbital": {"eV": 0.23, "percent_on_the_guest": 9}}, "0": {"nearest_atoms_Å": {"O": [2.13, 2.21, 2.29, 2.29, 2.36, 2.42, 3.02]}, "guest_off_its_site_Å": 0.07, "the_cell's_moment_μB": 0, "highest_filled_orbital": {"eV": 0.1, "percent_on_the_guest": 8}, "lowest_empty_orbital": {"eV": 3.23, "percent_on_the_guest": 2}}, "-1": {"nearest_atoms_Å": {"O": [2.13, 2.23, 2.33, 2.34, 2.35, 2.39, 2.46]}, "guest_off_its_site_Å": 0.05, "largest_move_of_a_host_atom_Å": 0.25, "percent_of_the_trapped_carrier_on_the_guest": 4}, "-2": {"no_atom_moved_in_this_functional": true, "nearest_atoms_Å": {"O": [2.14, 2.23, 2.29, 2.34, 2.38, 2.39, 2.48]}, "guest_off_its_site_Å": 0.08, "largest_move_of_a_host_atom_Å": 0.29, "the_cell's_moment_μB": 0, "highest_filled_orbital": {"eV": 0.17, "percent_on_the_guest": 10}, "lowest_empty_orbital": {"eV": 5.03, "percent_on_the_guest": 0}}}}, "HSE06": {"moments_and_shares": "Hirshfeld's and Voronoi's, in our DFT code", "nearest_atoms_of_the_replaced_atom_Å": {"O": [2.03, 2.11, 2.13, 2.13, 2.14, 2.23, 2.25]}, "by_charge": {"+2": {"is_settled": false, "nearest_atoms_Å": {"O": [2.16, 2.16, 2.2, 2.2, 2.31, 2.35, 3.09]}, "guest_off_its_site_Å": 0.1, "largest_move_of_a_host_atom_Å": 0.94, "the_cell's_moment_μB": 0, "highest_filled_orbital": {"eV": -0.04, "percent_on_the_guest": 3}, "lowest_empty_orbital": {"eV": 1.39, "percent_on_the_guest": 6}}, "+1": {"is_settled": false, "nearest_atoms_Å": {"O": [2.11, 2.19, 2.22, 2.24, 2.36, 2.39, 3.08]}, "guest_off_its_site_Å": 0.1, "largest_move_of_a_host_atom_Å": 0.93, "the_cell's_moment_μB": 1, "moment_on_the_guest_μB": 0.04, "highest_filled_orbital": {"eV": 0.0, "percent_on_the_guest": 4}, "lowest_empty_orbital": {"eV": 1.35, "percent_on_the_guest": 6}}, "0": {"is_settled": false, "nearest_atoms_Å": {"O": [2.12, 2.2, 2.27, 2.28, 2.35, 2.39, 3.06]}, "guest_off_its_site_Å": 0.08, "largest_move_of_a_host_atom_Å": 0.91, "the_cell's_moment_μB": 0, "highest_filled_orbital": {"eV": 0.16, "percent_on_the_guest": 7}, "lowest_empty_orbital": {"eV": 5.25, "percent_on_the_guest": 4}}, "-2": {"is_settled": false, "nearest_atoms_Å": {"O": [2.13, 2.22, 2.28, 2.32, 2.37, 2.38, 2.45]}, "guest_off_its_site_Å": 0.08, "largest_move_of_a_host_atom_Å": 0.27, "the_cell's_moment_μB": 0, "highest_filled_orbital": {"eV": 0.19, "percent_on_the_guest": 8}, "lowest_empty_orbital": {"eV": 6.21, "percent_on_the_guest": 0}}}}, "DD-RSH-CAM": {"moments_and_shares": "Hirshfeld's and Voronoi's, in our DFT code", "nearest_atoms_of_the_replaced_atom_Å": {"O": [2.03, 2.11, 2.12, 2.13, 2.14, 2.23, 2.27]}, "by_charge": {"+2": {"is_settled": false, "nearest_atoms_Å": {"O": [2.15, 2.15, 2.21, 2.21, 2.34, 2.36, 3.12]}, "guest_off_its_site_Å": 0.12, "largest_move_of_a_host_atom_Å": 0.97, "the_cell's_moment_μB": 0, "highest_filled_orbital": {"eV": -0.04, "percent_on_the_guest": 2}, "lowest_empty_orbital": {"eV": 3.0, "percent_on_the_guest": 5}}, "0": {"nearest_atoms_Å": {"O": [2.12, 2.19, 2.26, 2.29, 2.36, 2.39, 3.11]}, "guest_off_its_site_Å": 0.1, "largest_move_of_a_host_atom_Å": 0.94, "the_cell's_moment_μB": 0, "highest_filled_orbital": {"eV": 0.13, "percent_on_the_guest": 5}, "lowest_empty_orbital": {"eV": 6.53, "percent_on_the_guest": 6}}, "-2": {"nearest_atoms_Å": {"O": [2.14, 2.22, 2.29, 2.31, 2.37, 2.37, 2.46]}, "guest_off_its_site_Å": 0.08, "largest_move_of_a_host_atom_Å": 0.26, "the_cell's_moment_μB": 0, "highest_filled_orbital": {"eV": 0.15, "percent_on_the_guest": 6}, "lowest_empty_orbital": {"eV": 7.24, "percent_on_the_guest": 0}}}}}, "structure": {"host": {"relaxed_in": "r²SCAN", "relaxed_by": "our DFT code", "cell": {"a": 5.246, "b": 5.03, "c": 5.059}, "sites": [["Hf", "4a", 0.0325, 0.2329, 0], ["O", "4a", 0.1329, 0.4299, 0.3604], ["O", "4a", 0.2322, 0.9611, 0.75]], "starting_structure": "a calculated one from the Materials Project"}, "defect_in_r²SCAN": {"supercell_vectors_Å": [[10.492, 0.0, 0.0], [5.246, -10.06, 0.0], [5.246, 0.0, -10.118]], "the_16_nearest_atoms_from_the_guest_by_charge_Å": {"+1, not settled": [["O", -0.85, 1.75, -0.82], ["O", -1.45, -1.08, 1.26], ["O", 0.67, 1.05, 1.87], ["O", 1.23, -1.33, -1.38], ["O", 1.31, -1.43, 1.25], ["O", -1.63, -1.1, -1.39], ["O", 2.67, 1.12, -0.9], ["O", -2.03, 1.65, 1.74], ["Hf", 2.35, -0.01, 2.48], ["Hf", -0.31, -2.36, 2.47], ["O", 0.66, 0.97, -3.26], ["Hf", -0.28, -2.33, -2.55], ["Hf", -2.56, -2.4, -0.05], ["O", -0.8, -3.36, -0.76], ["Hf", 2.67, -2.35, -0.1], ["Hf", 2.43, -0.1, -2.71]], "0": [["O", -0.88, 1.75, -0.83], ["O", -1.44, -1.08, 1.28], ["O", 1.24, -1.35, -1.37], ["O", 0.68, 1.06, 1.91], ["O", 1.33, -1.45, 1.3], ["O", -1.64, -1.12, -1.38], ["O", 2.67, 1.12, -0.88], ["O", -2.03, 1.65, 1.76], ["Hf", 2.32, -0.01, 2.5], ["Hf", -0.27, -2.35, 2.48], ["O", 0.66, 0.97, -3.24], ["Hf", -0.27, -2.33, -2.52], ["Hf", -2.55, -2.4, -0.03], ["Hf", 2.66, -2.34, -0.04], ["O", -0.79, -3.37, -0.74], ["Hf", 2.42, -0.12, -2.69]], "-1": [["O", -0.87, 1.77, -0.81], ["O", -1.47, -1.09, 1.27], ["O", 0.6, 0.99, 2.02], ["O", 1.17, -1.48, -1.39], ["O", 1.29, -1.47, 1.3], ["O", 2.0, 1.03, -0.82], ["O", -1.68, -1.15, -1.38], ["O", -2.07, 1.65, 1.77], ["Hf", 2.28, -0.03, 2.51], ["Hf", -0.32, -2.36, 2.48], ["O", 0.57, 0.96, -3.28], ["Hf", -0.32, -2.36, -2.53], ["Hf", 2.32, -0.09, -2.63], ["Hf", 2.61, -2.36, -0.05], ["Hf", -2.61, -2.39, -0.03], ["O", -0.84, -3.39, -0.74]], "-2": [["O", -0.92, 1.75, -0.82], ["O", -1.46, -1.11, 1.27], ["O", 1.85, 1.02, -0.88], ["O", 0.59, 0.95, 2.05], ["O", 1.17, -1.54, -1.39], ["O", 1.31, -1.51, 1.31], ["O", -1.68, -1.18, -1.39], ["O", -2.07, 1.63, 1.77], ["Hf", 2.28, -0.08, 2.51], ["Hf", 2.28, -0.07, -2.57], ["Hf", -0.32, -2.39, 2.47], ["Hf", -0.32, -2.38, -2.54], ["O", 0.55, 0.95, -3.34], ["Hf", 2.62, -2.38, -0.05], ["Hf", -2.61, -2.41, -0.03], ["O", -0.85, -3.43, -0.75]]}}}, "notes": {"on all the methods": ["Charges from +2 to −4 were calculated, in a supercell of 96 atoms whose images lie 10.5 Å apart. There, at one mean-value k-point, away from Γ, VASP relaxed 121 defect structures with PBEsol, and then, with r²SCAN, the best at each charge that the defect held. A relaxation stops, often at its first step in the second functional, once it is predicted to gain under 4 meV more in the first or 8 meV in the second (16 after its first step), and that gain is counted. One that runs out of steps may have up to 50 meV left. The size correction (after Kumagai and Oba) uses a static permittivity of 19 to 24 by axis. Of the structures in PBEsol, 44 began from random distortions, at charges of +2, +1, 0, −1 and −2, and 21 of these came to no usable end. Where PBEsol left other forms near the best there, the lowest few were relaxed in r²SCAN too. Last, five in PBEsol began from the best structure of a nearby charge. That stage, with its finds carried to nearby charges, lowered the first supercell's own state by 0.27 eV at +2, 0.98 eV at +1 and 0.22 eV at 0.", "At a charge of +2 and 0 at least one starting structure didn't settle, or moved atoms too far out for this cell, and is left out.", "Only the nearest neighbours are listed, so longer bonds may be left out.", "Every value leaves out spin–orbit coupling, which in r²SCAN narrows the host's gap by 0.05 eV (1%).", "The host was relaxed with its symmetry kept. On a coarser k-mesh that both codes took, VASP's gap with the supercell's PAW files differs from our DFT code's in HSE06 by −0.092 eV (−1.5%), and in DD-RSH-CAM by −0.169 eV (−2.4%). The conduction-band bottom is set by our DFT code's gap, so depths below it from VASP's cells would change by as much against VASP's own.", "DD-RSH-CAM's share of exact exchange comes from the electronic permittivity in r²SCAN, and wasn't made self-consistent. Fitted to the screening in the random-phase approximation on r²SCAN's bands, its inverse range is 1.53 Å⁻¹.", "The search can still miss a lower structure. In 91 settled defects of a random sample, twelve further random starting structures at each charge that they held lowered the least energy at some Fermi level by over 0.1 eV in 11, in r²SCAN's first supercell. The median of those falls was 0.4 eV (17% of the gap), and the largest 1.9 eV. Counting unstable charges too, 27 of 424 states fell by over 0.1 eV. This record's values include no such further random structures.", "At a charge of +2 and 0, the stage with random starts replaced the search's earlier state, for a gain of under 0.5 eV. That earlier state didn't go on to any larger supercell or hybrid, where it could be the lower. ", "To scale any error here, 0.1 eV is 1.6% of this crystal's gap in HSE06. The tests and other runs of ours that the methods' notes cite mostly used earlier builds of the programs."], "on r²SCAN": ["Aligned by the mean electrostatic potential, HSE06's valence-band top lies 0.73 eV below r²SCAN's, and its conduction-band bottom 0.46 eV above r²SCAN's, whose gap is 4.90 eV with the supercell's settings. Unless it is said below, a deep level stays put while those edges move, so its depth changes by that edge's shift.", "With r²SCAN, VASP also relaxed the states that are stable or nearly so in a larger supercell, of 192 atoms whose images lie 14.3 Å apart, and corrected them likewise. That changed their energies by −0.04 eV at +1, −0.06 eV at 0, −0.03 eV at −1, −0.01 eV at −1 with the hole trapped and −0.03 eV at −2. The results include those changes, while the structures and the relaxation that follows a capture are the first cell's. Any other charge takes the change of the nearest one that was repeated without a trapped carrier. Counting from the valence-band top, the first cell alone gave (+1/0) at 0.82 eV; (0/−1) unsettled at 0.83 eV; (−1/−2) at 1.18 eV. Not all of that is settled.", "The level (0/−1) isn't settled, since if the localised hole comes out too deep, it comes out too near the valence band. The crossing (0/−2) doesn't depend on that, and lies 1.02 eV above the valence-band top. At the level (−1/−2) the hole is localised on a pair of O that were 2.66 Å apart. Its energy is taken from the orbital that it empties, in the distorted cell with that orbital filled, since r²SCAN would spread it out, and moves with the valence-band top from r²SCAN to HSE06.", "At a charge of −2, it has 7 O at 2.14 to 2.48 Å, where Hf had 7 O at 2.03 to 2.24 Å. At a charge of 0, it has 6 O at 2.13 to 2.42 Å, where Hf had 7 O at 2.03 to 2.24 Å (of which 1 O is now 3.02 Å away), and one O atom has moved 0.9 Å away from the defect's site, and two O have formed a bond of 1.52 Å. At a charge of +1, with one unpaired electron and 49% of the atoms' spin on three O, it has 6 O at 2.12 to 2.40 Å, where Hf had 7 O at 2.03 to 2.24 Å (of which 1 O is now 3.03 Å away), and one O atom has moved 0.9 Å away from the defect's site, and two O have formed a bond of 1.51 Å. At a charge of −1 the defect has the localised hole. It is shared by two O, which close from 2.66 to 2.40 Å and hold 49% and 25% of its orbital.", "At a charge of −1 the defect can capture an electron from the conduction-band bottom, which frees 4.92 eV. The atoms then move, by 2.7 amu^½ Å in mass-weighted distance, and give 1.06 eV to phonons, so the emission peaks at 3.87 eV. Of that relaxation, 0.32 eV is the correction for the cell's size, mostly for the ions' polarisation beyond it. The motion and its forces are only those within the cell. By the forces that set off that motion, the phonons' mean energy is 51 meV, and so the Huang–Rhys factor is 21. That makes the band 0.55 eV wide at half its height in the cold, and 0.63 eV at 300 K. The two states' parabolas cross 3.5 eV up, which is the classical barrier to capture without light. Any error in HSE06's gap passes into these energies. Stiff modes rule the phonons' mean energy, so the Huang–Rhys factor is a lower bound. The electron is taken from its band's edge, though by this method it first traps itself in this crystal, by 0.36 eV, which would lower the zero-phonon line by as much. In our tests of an earlier version of this method in GaN, emission peaks were 0.15 to 0.9 eV too low, or 4 to 26% of its gap.", "At a charge of +1, but for the move of the valence-band top to HSE06's, holes are bound hardly more deeply than in the perfect crystal, if at all, and may lie on the host. So that charge isn't counted. By this method a hole also traps itself in the perfect crystal, by 0.57 eV, so no more than the rest of its depth binds it to the defect. Whether a charge more positive than 0 is stable isn't known, since that turns on an energy that this method can't give.", "These numbers aren't settled, and are only for information. With the Fermi level at the valence-band top, the formation energy came out at 3.89 eV at a charge of +2 and 2.88 eV at +1. Counted from the valence-band top, the runs put the level (+1/0) at 0.81 eV and the level (0/−1) at 0.88 eV.", "O₂ is taken as no richer than at 1000 K and 1 bar, and all else is at 0 K. With the Fermi level less than 3.22 eV below the conduction-band bottom its energy is below zero, so it would form until it had pushed the Fermi level back.", "The charge −1 is stable by only 0.14 eV, which is within this method's error, so it may not be stable at all. HSE06 often makes so wide a gap too narrow, by a few tenths of an eV or, in the widest, by over 2 eV, so levels may lie further from one edge or both than is given, and one just inside the true gap may be missed. The edges' error also passes into the formation energies of charged states, and of those with a shallow or localised carrier.", "The chemical potentials rest on energies at 0 K in r²SCAN, by our DFT code, of the elements, the host and any competing phases, each relaxed within its symmetry and searched for lower magnetic states in small cells. Those phases were picked from lists of known and predicted crystals by earlier calculations and learned potentials' estimates, so one may have been missed. Unmeasured cells that seem to be only the host with a little of the guest weren't counted.", "Between the charges +1 and 0 this Cd's Bader charge changes by only 0.05 e, so the carriers that make that difference probably lie mostly on the host's atoms.", "Between the charges 0 and −2 this Cd's Bader charge changes by only 0.02 e, so the carriers that make that difference probably lie mostly on the host's atoms.", "This Cd has no valence electron left to give once the defect's charge is −2, so at 0 the further holes are on the host's atoms."], "on HSE06": ["Our DFT code then relaxed the perfect cell and six of the defect's structures in HSE06, on the same lattice. The perfect cell's atoms moved by up to 0.01 Å, which gained 0.01 eV, and the defect's structures were given the same moves beforehand. The valence-band top and the gap of 6.09 eV are HSE06's by our DFT code for the crystal's own cell, whose atoms were relaxed likewise, but on a k-mesh and with its symmetry kept. That widened the gap by 0.01 eV.", "The study in r²SCAN has these doubts. At a charge of +1, but for the move of the valence-band top to HSE06's, holes are bound hardly more deeply than in the perfect crystal, if at all, and may lie on the host. So that charge isn't counted. By this method a hole also traps itself in the perfect crystal, by 0.57 eV, so no more than the rest of its depth binds it to the defect. Whether a charge more positive than 0 is stable isn't known, since that turns on an energy that this method can't give. The hybrid started only from its structures, so a level beside a charge of +1 isn't settled here either.", "A charge of +2 isn't counted, since its last carriers may belong to the host, and stay near the defect only in so small a cell. But it may be a real state of the defect.", "At each structure's end our DFT code searched for a lower electronic state, with the net spin free. The atoms were held in that search, so it can miss a state that is lower only once they have moved. At a charge of +2 the state that counts is that search's, with opposed moments and no net spin, and lies 0.69 eV below the state with no net spin from which the search began, which is part of its gain on relaxing.", "With r²SCAN, VASP also relaxed the states that are stable or nearly so in a larger supercell, of 192 atoms whose images lie 14.3 Å apart, and corrected them likewise. That changed their energies by −0.04 eV at +1, −0.06 eV at 0, −0.01 eV at −1 and −0.03 eV at −2. HSE06 wasn't run in that cell, and its energies at those charges are given the same changes. Any other charge takes the change of the nearest one that was repeated without a trapped carrier. Where its own hole is spread and not trapped, that state takes the change of the one without it.", "As the Fermi level rises through the gap, the defect's charge seems to go from +2 to +1, then 0, then −2. (+2/+1) isn't settled, and came out 0.41 eV above the valence-band top and 5.68 eV below the conduction-band bottom. (+1/0) isn't settled, and came out 0.53 eV above the valence-band top and 5.56 eV below the conduction-band bottom. (0/−2) lies 1.18 eV above the valence-band top and 4.91 eV below the conduction-band bottom. It takes more than one electron at once (negative U), and there the charge −1 lies 0.22 eV higher.", "Counting from the valence-band top, the study from r²SCAN's energies, in HSE06's gap of 6.08 eV on r²SCAN's structure, has (+1/0) at 0.81 eV; (0/−1) unsettled at 0.88 eV; (−1/−2) at 1.16 eV. That study's energy at a charge of −1 isn't plain r²SCAN's, whose self-interaction tends to spread a carrier. The trapped hole's energy is taken from its orbital, as calculated in the same structure without that carrier. Not all of that study's levels are settled.", "At a charge of −2, it has 7 O at 2.13 to 2.45 Å, where Hf had 7 O at 2.03 to 2.24 Å. At a charge of 0, it has 6 O at 2.12 to 2.39 Å, where Hf had 7 O at 2.03 to 2.24 Å (of which 1 O is now 3.06 Å away), and one O atom has moved 0.9 Å away from the defect's site, and two O have formed a bond of 1.46 Å. At a charge of +1, with one unpaired electron and 58% of the atoms' spin on one O, it has 6 O at 2.11 to 2.39 Å, where Hf had 7 O at 2.03 to 2.24 Å (of which 1 O is now 3.08 Å away), and one O atom has moved 0.9 Å away from the defect's site, and two O have formed a bond of 1.45 Å. At a charge of +2, it has 6 O at 2.16 to 2.35 Å, where Hf had 7 O at 2.03 to 2.24 Å (of which 1 O is now 3.09 Å away), and one O atom has moved 0.9 Å away from the defect's site, and two O have formed a bond of 1.46 Å.", "The defect's own relaxation in HSE06 gained 0.86 eV at +2, 0.15 eV at +1, 0.06 eV at 0, 0.02 eV at −1 and 0.01 eV at −2. With self-interaction taken out, the study in r²SCAN traps a hole 1.16 eV from the valence-band top, at a charge of −1. Methods can differ by half an eV or more on such a carrier, even on one structure.", "The following capture's numbers are only for information, and aren't settled, since one of its two states isn't counted as stable. At a charge of 0 the defect can capture an electron from the conduction-band bottom, which frees 4.69 eV. The atoms then move, by 4.7 amu^½ Å in mass-weighted distance, and give 4.17 eV to phonons, so the emission peaks at 0.52 eV. Of that relaxation, 0.28 eV is the correction for the cell's size, mostly for the ions' polarisation beyond it. The motion and its forces are only those within the cell. By the forces that set off that motion, the phonons' mean energy is 72 meV, and so the Huang–Rhys factor is 58. That makes the band 1.29 eV wide at half its height in the cold, and 1.37 eV at 300 K. The two states' parabolas cross 0.02 eV up, which is the classical barrier to capture without light. Any error in HSE06's gap passes into these energies. This capture is at the level (0/−1), 1.40 eV above the valence-band top and 4.69 eV below the conduction-band bottom. That isn't among the levels above, since the state at a charge of −1 misses being stable by 0.22 eV where it comes nearest. In that state, with one unpaired electron and 84% of the atoms' spin on two O, it has 7 O at 2.11 to 2.44 Å, where Hf had 7 O at 2.03 to 2.24 Å.", "HSE06 often makes so wide a gap too narrow, by a few tenths of an eV or, in the widest, by over 2 eV, so levels may lie further from one edge or both than is given, and one just inside the true gap may be missed.", "The search can miss holes that are trapped on separate anions, and the hybrid was given a further start for them only where its notes say so, on one choice of atoms. So a state with several holes may lie lower than any here, by some tenths of an eV or more, which would move or add levels on the valence band's side.", "This Cd has no valence electron left to give once the defect's charge is −2, so at 0 and +2 the further holes are on the host's atoms."], "on DD-RSH-CAM": ["Our DFT code then relaxed the perfect cell and six of the defect's structures in DD-RSH-CAM, on the same lattice. The perfect cell's atoms moved by up to 0.01 Å, which gained 0.03 eV, and the defect's structures were given the same moves beforehand. The valence-band top and the gap of 7.12 eV are DD-RSH-CAM's by our DFT code for the crystal's own cell, whose atoms were relaxed likewise, but on a k-mesh and with its symmetry kept. That widened the gap by 0.03 eV. DD-RSH-CAM's share of exact exchange falls from 100% at short range to 21% at long range, which is the inverse of the crystal's electronic permittivity, and is half way between at 0.3 Å. Where a band edge is made of d levels whose shell isn't full, DD-RSH-CAM's gap can be far too wide: by 1 to 3 eV in the monoxides from MnO to NiO (Liu et al., 2020, J. Phys.: Condens. Matter 32, 015502). In our tests it is 0.7 eV too wide in TiO₂, whose shell is empty, and in LiCoO₂, whose cobalt has no moment, it is 6.5 eV where HSE06 gives 4.2.", "The study in r²SCAN has these doubts. At a charge of +1, but for the move of the valence-band top to HSE06's, holes are bound hardly more deeply than in the perfect crystal, if at all, and may lie on the host. So that charge isn't counted. By this method a hole also traps itself in the perfect crystal, by 0.57 eV, so no more than the rest of its depth binds it to the defect. Whether a charge more positive than 0 is stable isn't known, since that turns on an energy that this method can't give. The hybrid started only from its structures, so a level beside a charge of +1 isn't settled here either.", "A charge of +2 isn't counted, since its last carriers may belong to the host, and stay near the defect only in so small a cell. But it may be a real state of the defect.", "At each structure's end our DFT code searched for a lower electronic state, with the net spin free. The atoms were held in that search, so it can miss a state that is lower only once they have moved. At a charge of +2 the state that counts is that search's, with opposed moments and no net spin, and lies 1.63 eV below the state with no net spin from which the search began, which is part of its gain on relaxing.", "With r²SCAN, VASP also relaxed the states that are stable or nearly so in a larger supercell, of 192 atoms whose images lie 14.3 Å apart, and corrected them likewise. That changed their energies by −0.04 eV at +1, −0.06 eV at 0, −0.01 eV at −1 and −0.03 eV at −2. DD-RSH-CAM wasn't run in that cell, and its energies at those charges are given the same changes. Any other charge takes the change of the nearest one that was repeated without a trapped carrier. Where its own hole is spread and not trapped, that state takes the change of the one without it.", "As the Fermi level rises through the gap, the defect's charge seems to go from +2 to 0, then −2. (+2/0) isn't settled, and came out 1.25 eV above the valence-band top and 5.87 eV below the conduction-band bottom. It takes more than one electron at once, but there the charge +1 lies 0.01 eV higher, so near that a negative U isn't shown. (0/−2) lies 1.88 eV above the valence-band top and 5.24 eV below the conduction-band bottom. It takes more than one electron at once (negative U), and there the charge −1 lies 0.15 eV higher.", "Counting from the valence-band top, the study from r²SCAN's energies, in HSE06's gap of 6.1 eV, has (+1/0) at 0.81 eV; (0/−1) unsettled at 0.88 eV; (−1/−2) at 1.16 eV. That puts (+1/0) 5.28 eV and (−1/−2) 4.92 eV below HSE06's conduction-band bottom. That study's energy at a charge of −1 isn't plain r²SCAN's, whose self-interaction tends to spread a carrier. The trapped hole's energy is taken from its orbital, as calculated in the same structure without that carrier. Not all of that study's levels are settled.", "At a charge of −2, it has 7 O at 2.14 to 2.46 Å, where Hf had 7 O at 2.03 to 2.25 Å. At a charge of 0, it has 6 O at 2.12 to 2.39 Å, where Hf had 7 O at 2.03 to 2.25 Å (of which 1 O is now 3.11 Å away), and one O atom has moved 0.9 Å away from the defect's site, and two O have formed a bond of 1.44 Å. At a charge of +2, it has 6 O at 2.15 to 2.36 Å, where Hf had 7 O at 2.03 to 2.25 Å (of which 1 O is now 3.15 Å away), and one O atom has moved 1.0 Å away from the defect's site, and two O have formed a bond of 1.44 Å.", "The defect's own relaxation in DD-RSH-CAM gained 1.87 eV at +2, 0.41 eV at +1, 0.07 eV at 0, 0.07 eV at −1 and 0.01 eV at −2. With self-interaction taken out, the study in r²SCAN traps a hole 1.16 eV from the valence-band top, at a charge of −1. Methods can differ by half an eV or more on such a carrier, even on one structure.", "The following capture's numbers are only for information, and aren't settled, since one of its two states isn't counted as stable. At a charge of 0 the defect can capture an electron from the conduction-band bottom, which frees 5.09 eV. The atoms then move, by 4.9 amu^½ Å in mass-weighted distance, and give 4.46 eV to phonons, so the emission peaks at 0.63 eV. Of that relaxation, 0.28 eV is the correction for the cell's size, mostly for the ions' polarisation beyond it. The motion and its forces are only those within the cell. By the forces that set off that motion, the phonons' mean energy is 63 meV, and so the Huang–Rhys factor is 71. That makes the band 1.25 eV wide at half its height in the cold, and 1.36 eV at 300 K. The two states' parabolas cross 0.02 eV up, which is the classical barrier to capture without light. Any error in DD-RSH-CAM's gap passes into these energies. This capture is at the level (0/−1), 2.03 eV above the valence-band top and 5.09 eV below the conduction-band bottom. That isn't among the levels above, since the state at a charge of −1 misses being stable by 0.15 eV where it comes nearest. In that state, with one unpaired electron and 74% of the atoms' spin on one O, it has 7 O at 2.12 to 2.44 Å, where Hf had 7 O at 2.03 to 2.25 Å.", "The search can miss holes that are trapped on separate anions, and the hybrid was given a further start for them only where its notes say so, on one choice of atoms. So a state with several holes may lie lower than any here, by some tenths of an eV or more, which would move or add levels on the valence band's side.", "This Cd has no valence electron left to give once the defect's charge is −2, so at 0 and +2 the further holes are on the host's atoms."]}, "run_times": ["HSE06 single point, with a search for lower states, in our DFT code (96 atoms): 877 s on 8 vCPUs (AMD EPYC).", "HSE06 relaxation, with a search for lower states, in our DFT code (96 atoms): 593 s on 8 vCPUs (AMD EPYC).", "HSE06 band edges of the host in our DFT code (12 atoms): 23 s on 16 vCPUs (AMD EPYC).", "HSE06 relaxation of the host's own cell in our DFT code (12 atoms): 108 s on 8 vCPUs (Intel Xeon).", "HSE06 band edges of the host in our DFT code (12 atoms): 85 s on 8 vCPUs (Intel Xeon).", "HSE06 relaxation, with a search for lower states, in our DFT code, 6 runs (96 atoms): 21 to 71 s each on one H200.", "DD-RSH-CAM single point, with a search for lower states, in our DFT code (96 atoms): 1,168 s on 8 vCPUs (AMD EPYC).", "DD-RSH-CAM relaxation, with a search for lower states, in our DFT code (96 atoms): 1,048 s on 8 vCPUs (AMD EPYC).", "DD-RSH-CAM band edges of the host in our DFT code (12 atoms): 36 s on 16 vCPUs (AMD EPYC).", "DD-RSH-CAM relaxation of the host's own cell in our DFT code (12 atoms): 129 s on 8 vCPUs (AMD EPYC).", "DD-RSH-CAM band edges of the host in our DFT code (12 atoms): 186 s on 8 vCPUs (Intel Xeon).", "DD-RSH-CAM relaxation, with a search for lower states, in our DFT code, 6 runs (96 atoms): 36 to 110 s each on one H200.", "HSE06 single point, with a search for lower states, in our DFT code (96 atoms): 24 s on one H200.", "DD-RSH-CAM single point, with a search for lower states, in our DFT code (96 atoms): 33 s on one H200.", "HSE06 single point of a reference in our DFT code, 2 runs (2 atoms): 36 to 61 s each on 8 vCPUs (AMD EPYC).", "r²SCAN single point, with a search for lower states, in our DFT code, 5 runs (96 atoms): 83 to 246 s each on 8 vCPUs (AMD EPYC, Intel Xeon).", "r²SCAN single point of a reference in our DFT code, 2 runs (2 atoms): 3 to 7 s each on 8 vCPUs (AMD EPYC).", "G₀W₀ of the host in our DFT code (12 atoms): 14 s on 16 vCPUs (AMD EPYC).", "G₀W₀ of a doped supercell in our DFT code (96 atoms): 123 s on 16 vCPUs (AMD EPYC)."]}